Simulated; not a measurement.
{"film": "amorphous InGaZnO₄ of low density (5.24 g/cm³)", "defect": "an oxygen vacancy", "series": "Oxygen vacancies in amorphous InGaZnO₄ of low density (5.24 g/cm³), from site to site", "method": "Plane-wave PAW DFT in our DFT code, at the one k-point (¼, ¼, ¼) and at the film's own fixed lattice. r²SCAN found the structures, with the middle of a smooth cutoff at 330 eV in the searches and then at 540 eV. HSE06, DD-PBE0 and HISS are single points at those structures, at 510 eV. DD-PBE0 has 1/ε∞ = 0.307 of exact exchange, by the film's calculated ε∞, and HISS is a double range-separated hybrid. An even number of electrons was relaxed without spin, and then tested for a lower magnetic state in r²SCAN, but in the hybrids only at saddles with a narrow gap. \"HSE06, relaxed\" is no single point, but has each structure converged again in HSE06. At each charge DFT relaxed starting structures about the site, and for a full shell that stayed there a learned potential proposed more. The lowest form at the site was taken, which needn't be the lowest in the cell. Where hops were searched, it then settled, step by step, into any lower minimum that it reaches with its electrons kept, either over less than 0.2 eV or, if that minimum is no hop away, by a way no higher than its lowest hop. Values are for the settled form unless they say otherwise. A vacancy lies at that O site of the perfect film which is left over when all O are matched to those by the least movement, so it can move while trapped electrons stay on some of the same metals. An ionised one often settles at another site, and its main level then includes that move. Annealing, which wasn't done, would let an ionised one find lower sites and the glass close up further about it, and so raise its levels. A formation energy has the Fermi level at the conduction edge, counts O from ½O₂ and H from ½H₂ at rest, and has Kumagai and Oba's correction for a charge's images. A level (q/q′) is the Fermi level at which those charges tie. Levels are counted from the same method's conduction edge in the perfect cell, with its atoms at rest, so a negative one is in the gap and a positive one in the band. That edge is at Γ, from a 2×2×2 mesh. Electrons that spread over more than a quarter of the atoms are the band's, and give no value. Atoms' shares and charges, lengths and harmonic wavenumbers are r²SCAN's. A free energy adds the ideal gas and three modes for each atom that comes or goes, and no other change in the film's vibrations or edges. To see whether the glass itself had relaxed, each full shell's form was undone, with any missing O put back in the best of up to 25 holes. A form one hop away wasn't, and may include such a gain. It's the end of one of the lowest few hops, and others may end lower. In, Ga and Zn count as bonded to O within 2.65, 2.35 and 2.5 Å, and to H within 2.45, 2.2 and 2.25. A bond to O is broken or made if it passes that by 0.15 Å on both sides. Coordinates are in Å from the O, the vacant site, the H or the middle of two H.", "film's_making": "The film is modelled by 8 cubic, periodic and stoichiometric cells of 168 atoms, with no surface and no hydrogen of their own. A learned potential cooled each from a melt, at 10 K/ps from 1,900 to 700 K, in a swollen box that it then released, which left it less dense, with wider voids. r²SCAN relaxed the cells to zero pressure, though a cube keeps a shear stress of about 1 GPa, and aged them: it put a vacancy (neutral, and +2) or a proton at each O, or a hydride beside each metal atom, relaxed, undid that and relaxed again, and kept any form that was over 0.04 eV lower with no O–O or metal–metal bond. A wider search can still find lower ones. A sputtered or ALD film isn't made so, and its structure may differ.", "known_errors": "At 34 sites r²SCAN's search was repeated with twice the effort and another seed. Of their 60 forms, 49 kept their energy within 0.05 eV. Seven came out lower, by up to 0.4 eV (about 30% of r²SCAN's gap), and four higher, by up to 0.75. Forms in five compositions were relaxed again in cells eight times as large, in r²SCAN at the lower cutoff and with no new search. Some bare vacancies then gave their electrons to the band, and fell by 0.4 to 1.5 eV (30% of r²SCAN's gap or more), so the small cell can hold forms that a film wouldn't. They were all three neutral ones whose filled level lay within 0.3 eV of the conduction edge, three of 13 from there to 0.7, and seven of nine at +1 within 0.6, but none of 13 deeper forms. With electrons kept at the defect, 39 levels moved by 0.05 eV (root mean square; 4% of that gap), and 81 formation energies by 0.06, but 20 others, in which more than five atoms move over 0.5 Å, by 0.18 (15%). At the same structures, 16 r²SCAN levels differed in VASP by 0.04 eV, and 40 formation energies by 0.07 (root mean squares; 3 and 5% of the gap). From each method's conduction edge, 29 levels lay on average 0.57 eV higher in r²SCAN than in the RPA with G₀W₀'s edge, and 0.40 higher in HSE06 (19 and 14% of G₀W₀'s gap). DD-PBE0's and HISS's differed from the RPA's by 2 and 5% of it (root mean squares), though their gaps are 17% wider. Where the ionised vacancy barely stays at its site, how far it settles depends on the search. ", "lab_check": "We found no measured thermodynamic level or formation energy of this defect in an amorphous film, so those and their trends with composition are unchecked. In crystalline ZnO, each method makes the vacancy deep, with no stable +1 charge, as is observed. Its filled level's depth there was 32% (1.0 eV) less than its absorption peak's energy in HSE06, which misses our bar of 0.8 eV, and 9 to 11% less in DD-PBE0 and HISS. With no bar set, 53 neutral vacancies' filled levels in amorphous InGaZnO₄ were compared with the mean optical depths of states in two sorts of transistor, which were put down to vacancies only by comparison with DFT. On average HSE06's were 17 and 31% too shallow, DD-PBE0's 36 and 13% too deep, and HISS's within 15%. HSE06's gap of amorphous InGaZnO₄ is 21% under measured ones, and DD-PBE0's and HISS's are 8 to 9% over.", "cell": {"atoms": "In24 Ga24 Zn24 O96", "side_Å": 13.47, "film's_density_g/cm³": 5.24}, "site": "cell 3, site 140 (Ga2Zn), an O that was chosen at random, apart from its cell's others", "that_O_in_the_perfect_film": {"its_metals_(and_how_many_O_each_has)": "Ga at 1.82 Å (4 O), Ga at 1.89 Å (4 O), Zn at 2.03 Å (4 O)", "Bader_charge_e": -1.3, "electron's_potential_energy_over_the_mean_at_O_eV": -0.06, "atoms_within_3.5_Å_xyz": "O 0.00 0.00 0.00; Ga -1.05 0.63 1.35; Ga 1.08 -1.44 0.57; Zn 1.66 1.10 -0.37; O 2.42 -0.20 1.11; O -1.72 -0.92 2.09; O 1.48 -2.28 -0.97; O 0.22 1.42 2.61; Zn 1.33 -1.12 -2.52; O 2.18 0.50 -2.14; O -2.34 1.90 1.27; O 0.79 -2.45 2.09; O 1.91 2.84 0.23"}, "cell's_gap_eV": {"r²SCAN": 1.25, "HSE06": 2.36, "DD-PBE0": 3.6, "HISS": 3.22, "HSE06, relaxed": 2.39}, "calculated_static_permittivity_in_the_correction": 10.0, "charges": [{"charge": "+2", "starting_structures": "26, of which 3 went to another place or bonding", "film's_change": {"furthest_move": "O by 1.53 Å", "move_over_0.5_Å": "13 O, 4 Zn, 3 In and 2 Ga", "bonds_broken": "4 In–O and 3 Zn–O", "bonds_made": "3 In–O, 2 Ga–O and 4 Zn–O"}, "atoms_within_3.5_Å_xyz": "O -0.87 -0.45 1.47; Ga 0.78 -1.33 0.88; Ga -0.68 1.42 1.27; Zn 1.90 1.28 -0.42; O 0.49 2.34 0.25; O 1.17 -1.98 -0.79; O 2.19 -0.07 1.19; Zn 1.07 -1.08 -2.55; O 2.14 0.36 -2.09; O 0.35 1.69 2.85; O -2.37 2.05 1.43", "formation_energy_eV": {"r²SCAN": 3.3, "HSE06": 3.56, "DD-PBE0": 4.76, "HISS": 4.75, "HSE06, relaxed": 3.68}, "of_which_the_images'_correction_in_r²SCAN_eV": 0.44, "a_lower_form_one_hop_away": {"hop": "the vacancy moves", "barrier_in_r²SCAN_eV": 0.32, "formation_energy_eV": {"r²SCAN": 2.89, "HSE06": 3.1, "DD-PBE0": 4.21, "HISS": 4.08, "HSE06, relaxed": 3.22}}}, {"charge": "+1", "starting_structures": "5, of which 1 gave electrons to the conduction band", "trapped_electrons": {"of_the_highest_filled_level": "Ga with 3 O has 39% (and gains 0.57 e), Zn with 3 O has 9% (and gains 0.09 e)", "closest_of_those_metals": "Ga–Zn at 3.14 Å, against 3.25 in the perfect film"}, "film's_change": {"furthest_move": "Ga by 0.80 Å", "move_over_0.5_Å": "1 Ga and 1 O", "bonds_made": "1 Ga–O"}, "trapped_electrons'_Kohn–Sham_level_eV": {"r²SCAN": -0.84, "HSE06": -1.43, "DD-PBE0": -2.55, "HISS": -2.01, "HSE06, relaxed": -1.51}, "formation_energy_eV": {"r²SCAN": 4.35, "HSE06": 4.47, "DD-PBE0": 5.05, "HISS": 5.09, "HSE06, relaxed": 4.52}, "of_which_the_images'_correction_in_r²SCAN_eV": 0.14}, {"charge": "0", "starting_structures": "34, of which 9 gave electrons to the conduction band", "trapped_electrons": {"of_the_highest_filled_level": "Ga with 3 O has 26% (and gains 0.83 e), Zn with 3 O has 18% (and gains 0.33 e)", "closest_of_those_metals": "Ga–Zn at 2.41 Å, against 3.25 in the perfect film"}, "film's_change": {"furthest_move": "In by 0.92 Å", "move_over_0.5_Å": "4 In, 7 O, 3 Ga and 3 Zn", "bonds_broken": "3 In–O and 1 Ga–O", "bonds_made": "3 In–O, 1 Ga–O and 1 Zn–O"}, "atoms_within_3.5_Å_xyz": "Ga -0.84 1.15 0.94; Ga 0.61 -1.43 0.90; Zn 1.12 1.47 -0.41; O -1.12 -0.69 1.54; O 1.91 -0.11 1.16; O 1.11 -2.11 -0.73; O 1.81 0.69 -2.04; Zn 1.18 -1.05 -2.39; O 0.22 1.72 2.60; O -2.46 1.90 1.43", "trapped_electrons'_Kohn–Sham_level_eV": {"r²SCAN": -0.8, "HSE06": -1.42, "DD-PBE0": -2.51, "HISS": -1.93, "HSE06, relaxed": -1.55}, "formation_energy_eV": {"r²SCAN": 3.89, "HSE06": 4.05, "DD-PBE0": 4.33, "HISS": 4.87, "HSE06, relaxed": 4.06}, "a_lower_form_one_hop_away": {"hop": "the vacancy moves", "barrier_in_r²SCAN_eV": 2.06, "formation_energy_eV": {"r²SCAN": 3.67, "HSE06": 3.5, "DD-PBE0": 3.68, "HISS": 4.12, "HSE06, relaxed": 3.5}}}], "level_(+2/0)_from_the_conduction_edge_eV": {"r²SCAN": 0.3, "HSE06": 0.25, "DD-PBE0": -0.22, "HISS": 0.06, "HSE06, relaxed": 0.19}, "that_level_with_the_lower_forms_one_hop_away_eV": {"r²SCAN": 0.39, "HSE06": 0.2, "DD-PBE0": -0.27, "HISS": 0.02, "HSE06, relaxed": 0.14}, "stable_charge_at_the_conduction_edge,_before_any_hop": {"r²SCAN": "+2", "HSE06": "+2", "DD-PBE0": "0", "HISS": "+2", "HSE06, relaxed": "+2"}, "those_methods_agree_on_it": false, "levels_with_every_charge_at_the_chosen_site_eV": {"(+2/+1)": {"r²SCAN": 1.06, "HSE06": 0.91, "DD-PBE0": 0.29, "HISS": 0.34, "HSE06, relaxed": 0.85}, "(+1/0)": {"r²SCAN": -0.46, "HSE06": -0.41, "DD-PBE0": -0.72, "HISS": -0.23, "HSE06, relaxed": -0.47}}, "correlation_energy_U_there,_the_second_electron's_level_less_the_first's_eV": {"r²SCAN": -1.51, "HSE06": -1.32, "DD-PBE0": -1.01, "HISS": -0.57, "HSE06, relaxed": -1.31}, "repeats": [{"method": "Exact exchange with RPA correlation in our DFT code, on r²SCAN's orbitals, with a screening cutoff of 200 eV and at the same k-point and structures. The program warns of so coarse a mesh, but in one InGaZnO₄ cell a 2×2×2 one moved a level and two barriers by under 0.01 eV (about 1% of a barrier). The gap and the edge are G₀W₀'s, on r²SCAN, with a 2×2×2 mesh and a screening cutoff of 100 eV, and the images' correction is r²SCAN's.", "cell's_gap_eV": 2.89, "level_(+2/0)_from_the_conduction_edge_eV": -0.16}], "notes": ["At charge +2, the film doesn't go back once the defect is undone, but in r²SCAN stays 0.38 eV over where it began."], "note_on_the_runs": "A run of rough relaxations has up to four, with the time of all and the steps of the longest.", "run_times": ["rough r²SCAN relaxations of a search, in our DFT code, 41 runs (167 to 168 atoms): 80 to 1,045 s each on 8 vCPUs (AMD EPYC).", "relaxations with a learned potential, and not DFT, 2 runs (167 atoms): 7 to 9 s each on one shared H100.", "r²SCAN relaxation and single point, in our DFT code, 6 runs (167 to 168 atoms): 263 to 385 s each on 8 vCPUs (AMD EPYC).", "single points in HSE06, DD-PBE0, HISS, with the search for lower states, in our DFT code, 3 runs (167 to 168 atoms): 42 to 61 s each on one H200.", "HSE06 relaxation and single point, in our DFT code, 3 runs (167 to 168 atoms): 23 to 24 s each on one H200.", "rough r²SCAN relaxations of a search, in our DFT code, 3 runs (167 atoms): 256 to 496 s each on 4 vCPUs (AMD EPYC).", "single points in HSE06, DD-PBE0, HISS, with the search for lower states, in our DFT code (167 atoms): 3,433 s on 16 vCPUs (Intel Xeon).", "HSE06 relaxation and single point, in our DFT code (167 atoms): 2,504 s on 16 vCPUs (Intel Xeon).", "the molecule O₂ in each method, in our DFT code (2 atoms): 46 s on one H200.", "r²SCAN force constants by finite differences, in our DFT code (168 atoms): 307 s on 8 vCPUs (AMD EPYC).", "single point with r²SCAN, then GW, in our DFT code (168 atoms): 43 s on one H200.", "single point with r²SCAN, then the RPA, in our DFT code (167 atoms): 108 s on one H200.", "single point with r²SCAN, then the RPA, in our DFT code (167 atoms): 348 s on one H100.", "single points in r²SCAN, HSE06, DD-PBE0, HISS, with the search for lower states, in our DFT code (168 atoms): 137 s on one H200.", "single points in HSE06, with the search for lower states, in our DFT code (168 atoms): 43 s on one H200."]}